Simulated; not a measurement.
{"formula": "LaZn3Ga3", "space_group": "P2_1/m", "property": "Bader charges", "method": {"name": "r²SCAN, with Bader's analysis of the density", "program": "our DFT code", "known_error": "In our tests on over 100 crystals, our DFT code's and VASP's mean charges of an element differed by 0.01 e in the median, and by about 0.3 e at most, in perchlorates, where our DFT code's match a calculation with all the electrons."}, "notes": ["Sites are numbered by element in the order of the structure's list, and are given only where an element's atoms differ by 0.05 e or more.", "A Bader charge is not an oxidation state: in a salt it's usually smaller, and in an alloy it also counts how the atoms share the space.", "Our own script averages the atoms' charges, and gives any maximum of the density on a bond between two like atoms of a non-metal or metalloid to those atoms.", "Electrons between the atoms, as in an electride, count as an atom's unless the density has a maximum there."], "values": {"mean_charges_e": {"La": 1.44, "Zn": -0.12, "Ga": -0.36}, "charges_of_unlike_sites_e": {"Zn1": -0.18, "Zn2": -0.19, "Zn3": 0.01, "Ga1": -0.3, "Ga2": -0.27, "Ga3": -0.52}, "mean_basin_volumes_Å3": {"La": 23.1, "Zn": 16.2, "Ga": 19.8}}, "structure": {"cell": {"a": 7.179, "b": 4.309, "c": 9.156, "beta": 112.34}, "sites": [["La", "2e", 0.137, 0.25, 0.2397], ["Zn", "2e", 0.2422, 0.25, 0.8794], ["Zn", "2e", 0.4562, 0.25, 0.6781], ["Zn", "2e", 0.5566, 0.25, 0.1677], ["Ga", "2e", 0.0412, 0.25, 0.5809], ["Ga", "2e", 0.6379, 0.25, 0.4852], ["Ga", "2e", 0.7174, 0.25, 0.9555]], "relaxed_in": "r²SCAN", "starting_structure": "a calculated one from the Alexandria database"}, "ground_state": {"method": "r²SCAN", "program": "our DFT code", "energy_above_hull_meV_per_atom": 65, "magnetic_order": "none"}, "run_times": {"this_property": ["Our DFT code, r²SCAN single point with Bader charges (14 atoms, 324 k-points): 25 s on 16 vCPUs (AMD EPYC)."]}}